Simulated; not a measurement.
{"formula": "Rb2TeBr6", "space_group": "Fm-3m", "property": "relaxed structure and ground state", "method": {"name": "BEEF-vdW", "program": "VASP 6.6.1", "in_general": "The crystal is relaxed with density functional theory in VASP, a plane-wave PAW code, using BEEF-vdW, a nonlocal van der Waals functional that was trained on molecules, solids and surfaces, with spin. DFT starts from a learned potential's guess (PET-MAD or PET-OMat) where that lies near the starting structure, and from the starting structure too where the guess goes far. A few collinear magnetic orders are tried wherever a moment survives, and the relaxation keeps the starting symmetry unless such an order lowers it. All this is at 0 K, for perfectly ordered crystals, without zero-point energy, spin–orbit coupling or a Hubbard U. VASP gives the energies, forces and stresses, and our own optimiser moves the atoms and the cell, with the stress corrected for the finite cutoff."}, "values": {"volume_Å3_per_atom": 39.0, "density_g_per_cm3": 3.68, "formation_energy_eV_per_atom": -1.102, "band_gap_eV": 2.13, "least_direct_gap_eV": 2.32, "magnetic_order": "none"}, "structure": {"cell": {"a": 11.198}, "sites": [["Rb", "8c", 0.25, 0.25, 0.25], ["Te", "4a", 0, 0, 0], ["Br", "24e", 0.2456, 0, 0]], "relaxed_in": "BEEF-vdW", "starting_structure": "a calculated one from the Materials Project", "before_relaxation": {"space_group": "Fm-3m", "cell": {"a": 11.128}, "sites": [["Rb", "8c", 0.25, 0.25, 0.25], ["Te", "4a", 0, 0, 0], ["Br", "24e", 0.2457, 0, 0]]}}, "notes_on_the_results": {"notes": ["Relaxed Rb₂TeBr₆: space group Fm-3m, 9 atoms in the primitive cell, 39.00 Å³ per atom, 3.68 g/cm³", "Neighbours: Rb has 12 Br at 3.96 Å [RbBr₁₂ cuboctahedron]. Te has 6 Br at 2.75 Å [TeBr₆ octahedron]. Br has 1 Te at 2.75 Å and 4 Rb at 3.96 Å.", "Formation energy: −1.102 eV per atom, from bcc Rb (space group Im-3m), trigonal Te (space group P3_121) and solid Br₂ (space group Cmce).", "Magnetism: no moments survive from a start with parallel spins.", "Band gap (BEEF-vdW): 2.13 eV, indirect, from W to L. The least direct gap is 2.32 eV, at L."]}, "run_times": {"this_calculation": ["The learned potential PET-MAD, first guess at the structure, which DFT may not use (9 atoms): 13 s on 4 vCPUs (AMD EPYC).", "VASP, BEEF-vdW single point (9 atoms, 16 k-points, spin-polarised, light settings): 41 s on 16 vCPUs (AMD EPYC).", "The learned potential PET-OMat, finite-difference Hessian to precondition DFT's relaxation, 2 runs (9 atoms): 8 s each on 4 vCPUs (AMD EPYC).", "VASP, BEEF-vdW relaxation, 2 runs (9 atoms): 2.2 min (4×4×4 k-mesh, 3 steps) and 3.4 min (16 k-points, 4 steps) on 16 vCPUs.", "VASP, BEEF-vdW single point with band energies (9 atoms, 3×3×3 k-mesh, bands at 33 k-points): 1.9 min on 16 vCPUs (AMD EPYC).", "Together these used 2.2 vCPU-hours."]}}